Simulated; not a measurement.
{"material": "amorphous SiO₂/largely crystalline HfO₂ with an oxide layer of 75% Ag and 25% Mg", "family": "dipole layers between amorphous silica and largely crystalline hafnia", "design": {"dopant": "Mg", "codopant": "Ag", "share": 75}, "added_cations_1e14_per_cm2": {"Ag": 5.44, "Mg": 1.81}, "method": "Learned potentials made this structure. NEP89 quenched the two films, and PET-MAD relaxed them, and then, with every mass set to 25 u, melted the middle of the stack at 5000 K, held it at 3200 K for 4.5 ps, cooled it to 1400 K in 9 ps and then to 100 K, and relaxed it. r²SCAN at 500 eV (PAW, Γ point, dipole correction) then relaxed it for up to 12 steps, towards 0.12 eV/Å. Atoms tagged 0 stayed where the potentials put them, and those tagged 2 moved as one body. The undoped stacks' and crystalline oxides' values were calculated beforehand in the DFT code, with the same PAW files. A threshold shift is the vacuum step of a blank, which is the same stack with a layer of HfO₂, less this stack's.", "check_against_measurements": "This method missed its check: for six elements, differences between mean shifts were 0.32 V off, where 0.25 was allowed and predicting no change gives 0.44. That supports a large change's direction, and not its size. The other quantities are unchecked. No measured shift was compared for Ag.", "limits": "There is no silicon channel, gate metal or fixed charge, and the layer was put at the interface by hand. The potentials have no explicit long-range electrostatics. PET-MAD's energies favour large dipoles more than r²SCAN's do, so it probably exaggerates differences between layers. The slab's free faces can set its gap. The melt's height is fixed by an assumed volume for each oxide, which the added thickness mostly repeats.", "note": "This is one small glass. Its step scatters from glass to glass by 0.6 to 1.2 V, depending on the layer, so only the mean of many is a prediction. A state's shares are as the DFT code divides it among the atoms, and another division would give other shares.", "zero_of_the_shifts": "The blank only adds HfO₂ to HfO₂, which should shift nothing, yet its vacuum step lies 0.26 ± 0.05 V from that of the stack with no layer, for an unknown cause. So the zero of these shifts is unsure by about that much, and those from the blank were mostly more negative than the measured ones.", "threshold_shift_of_all_cells_V": {"mean": -0.831, "standard_error": 0.078, "cells": 123, "mean_from_the_stack_with_no_layer": -0.569}, "r2SCAN": {"vacuum_step_hafnia_less_silica_eV": -0.431, "slab_gap_eV": 2.152, "highest_filled_state_shares": {"Si": 0.0, "O": 0.45, "Hf": 0.03, "Ag": 0.51, "Mg": 0.0}, "lowest_empty_state_shares": {"Si": 0.01, "O": 0.4, "Hf": 0.06, "Ag": 0.53, "Mg": 0.0}, "threshold_shift_V": -1.421, "largest_force_left_eV_per_angstrom": 0.108, "dopants": {"Ag": {"effective_coordination_number": 3.83, "oxygen_bond_angstrom": 2.401, "share_of_its_oxygens_on_Si": 0.35, "share_of_its_oxygens_on_Hf": 0.85}, "Mg": {"effective_coordination_number": 4.23, "oxygen_bond_angstrom": 2.014, "share_of_its_oxygens_on_Si": 0.89, "share_of_its_oxygens_on_Hf": 0.56}}, "Si_O_Si_bridges": 42, "oxygens_on_one_Si": 12, "O_O_bonds": 0}, "structure_from_the_learned_potentials": {"cell_angstrom": [10.5, 10.5, 28.0], "elements": "Si Si Si O O O O O Si O O O O O O O O O Si O Si O O O Si O O O O O Si O Si O O Si Si O Si Si Si O O O Si O O O Si O O Si O Si Si O O O O O O O O Si O O O Si Si O Si Si Hf O O Hf Hf O Hf O O O O O O Hf O Hf O Hf Hf O O Hf Hf O O O O Hf O O Hf O O O O Hf Hf Hf O Hf O O O O O Hf O O O O O Hf O Hf Hf O Hf O O O Hf O Hf O O O O O Hf O O O Ag Ag Mg Ag O O Ag O O Ag Ag Mg O", "tags": "1010001100100101101101001010101101011000111101100110110100011001010110001221222122211212222212121222111211211122111121211121212211112222212111211111111111111", "positions_angstrom": [[6.015, 9.371, 10.767], [5.356, 6.507, 5.875], [5.56, 1.523, 9.2], [4.18, 5.397, 5.714], [1.628, 4.806, 5.642], [1.114, 8.47, 7.809], [4.767, 2.168, 10.445], [5.036, 2.217, 13.182], [8.049, 5.33, 6.087], [6.78, 2.412, 8.54], [0.393, 0.522, 12.37], [6.089, 2.103, 6.023], [2.906, 4.525, 7.938], [5.959, 4.104, 11.656], [0.042, 10.028, 6.01], [2.699, 2.682, 15.263], [7.44, 9.256, 11.603], [6.75, 5.894, 5.282], [3.292, 5.531, 9.148], [3.739, 8.241, 13.857], [1.043, 8.726, 6.217], [5.508, 8.171, 9.776], [2.514, 9.02, 5.658], [9.442, 9.755, 8.343], [0.531, 1.902, 9.452], [4.476, 9.098, 7.561], [4.962, 9.649, 11.945], [7.927, 3.803, 6.595], [2.47, 9.387, 11.803], [8.487, 1.21, 6.792], [9.753, 3.746, 10.407], [1.642, 0.98, 10.166], [0.017, 8.71, 8.967], [8.0, 4.76, 14.128], [3.513, 2.834, 6.001], [1.273, 10.297, 11.266], [9.067, 3.76, 13.446], [0.571, 7.324, 5.556], [4.574, 1.642, 6.374], [4.758, 7.742, 8.395], [4.8, 2.993, 11.84], [9.5, 2.044, 10.284], [6.215, 0.152, 9.781], [8.512, 10.254, 13.672], [0.358, 5.767, 5.995], [0.748, 3.494, 9.736], [0.429, 9.219, 10.413], [5.62, 6.753, 7.458], [9.351, 6.058, 8.521], [2.305, 5.561, 10.464], [8.964, 4.803, 9.495], [4.083, 9.208, 5.98], [4.84, 5.273, 9.653], [2.956, 5.331, 11.949], [9.804, 0.37, 7.214], [9.703, 7.363, 9.353], [4.896, 7.964, 5.256], [0.142, 5.61, 7.616], [4.504, 1.344, 7.979], [9.588, 4.199, 11.935], [4.344, 6.163, 11.988], [0.369, 1.413, 7.919], [4.37, 0.25, 5.556], [5.613, 5.599, 11.082], [9.456, 5.36, 5.26], [2.212, 5.817, 13.3], [3.315, 7.041, 8.561], [3.659, 9.536, 12.896], [7.882, 8.856, 13.164], [8.207, 6.273, 7.407], [3.06, 4.377, 6.315], [7.349, 2.369, 7.004], [3.654, 6.62, 14.878], [10.072, 5.069, 22.688], [6.575, 7.876, 22.743], [8.27, 1.507, 18.059], [1.326, 9.027, 22.312], [10.074, 10.319, 22.689], [8.323, 3.776, 22.317], [5.782, 8.786, 18.151], [1.324, 7.557, 20.922], [1.322, 5.032, 20.73], [3.073, 5.069, 22.684], [0.141, 8.831, 18.082], [8.377, 2.293, 13.264], [3.074, 1.193, 21.214], [2.102, 6.795, 16.295], [8.326, 9.026, 22.317], [6.571, 2.626, 22.744], [6.573, 1.19, 21.219], [1.323, 3.777, 22.312], [8.321, 2.305, 20.93], [5.388, 5.565, 14.522], [3.075, 6.443, 21.214], [8.426, 5.309, 18.579], [4.832, 10.282, 20.731], [6.458, 1.021, 18.992], [3.075, 7.879, 22.739], [4.829, 5.033, 20.732], [4.824, 3.777, 22.314], [4.565, 0.222, 16.626], [3.044, 1.055, 19.089], [4.957, 6.791, 18.219], [8.324, 7.556, 20.928], [6.851, 6.486, 11.441], [1.231, 0.785, 16.756], [8.323, 5.03, 20.734], [4.333, 1.561, 14.948], [1.492, 7.355, 18.162], [1.282, 10.477, 18.498], [4.826, 7.557, 20.926], [10.072, 1.191, 21.216], [5.961, 0.169, 14.559], [7.547, 10.403, 16.643], [9.117, 1.88, 16.179], [5.146, 5.096, 17.21], [8.323, 10.28, 20.734], [7.66, 1.199, 14.923], [6.573, 5.067, 22.691], [7.946, 3.452, 18.15], [3.284, 0.277, 13.831], [0.565, 3.862, 17.24], [1.322, 10.282, 20.73], [0.744, 2.49, 15.947], [10.077, 7.878, 22.74], [4.71, 10.466, 18.63], [4.828, 9.027, 22.315], [1.322, 2.306, 20.923], [6.491, 4.586, 15.881], [7.95, 5.816, 16.689], [6.749, 6.36, 19.101], [6.248, 2.599, 15.626], [6.575, 6.44, 21.218], [4.824, 2.307, 20.924], [10.073, 6.442, 21.216], [6.574, 10.317, 22.693], [3.075, 10.319, 22.682], [10.164, 6.294, 18.977], [3.072, 2.629, 22.738], [2.743, 8.983, 18.391], [5.927, 9.272, 15.998], [4.751, 7.57, 16.286], [10.074, 2.628, 22.741], [9.974, 1.074, 19.026], [1.736, 2.266, 13.04], [8.941, 7.322, 15.5], [9.04, 0.879, 12.063], [8.418, 8.87, 18.704], [10.432, 3.592, 14.307], [8.917, 7.608, 13.185], [1.93, 3.858, 18.901], [6.788, 8.227, 14.242], [3.132, 6.424, 19.039], [0.369, 6.881, 13.085], [0.51, 5.464, 15.58], [7.022, 6.296, 13.353], [3.311, 3.729, 11.994]]}, "structure_after_r2SCAN": {"cell_angstrom": [10.5, 10.5, 28.0], "elements": "Si Si Si O O O O O Si O O O O O O O O O Si O Si O O O Si O O O O O Si O Si O O Si Si O Si Si Si O O O Si O O O Si O O Si O Si Si O O O O O O O O Si O O O Si Si O Si Si Hf O O Hf Hf O Hf O O O O O O Hf O Hf O Hf Hf O O Hf Hf O O O O Hf O O Hf O O O O Hf Hf Hf O Hf O O O O O Hf O O O O O Hf O Hf Hf O Hf O O O Hf O Hf O O O O O Hf O O O Ag Ag Mg Ag O O Ag O O Ag Ag Mg O", "tags": "1010001100100101101101001010101101011000111101100110110100011001010110001221222122211212222212121222111211211122111121211121212211112222212111211111111111111", "positions_angstrom": [[6.142, 9.331, 10.687], [5.356, 6.507, 5.875], [5.602, 1.459, 9.171], [4.18, 5.397, 5.714], [1.628, 4.806, 5.642], [1.114, 8.47, 7.809], [4.822, 2.033, 10.445], [5.225, 2.194, 13.132], [8.049, 5.33, 6.087], [6.78, 2.412, 8.54], [0.612, 0.508, 12.314], [6.089, 2.103, 6.023], [2.906, 4.525, 7.938], [6.069, 4.027, 11.52], [0.042, 10.028, 6.01], [2.999, 2.674, 15.244], [7.591, 9.177, 11.451], [6.75, 5.894, 5.282], [3.318, 5.527, 9.143], [3.947, 8.183, 13.761], [1.043, 8.726, 6.217], [5.54, 8.132, 9.754], [2.514, 9.02, 5.658], [9.442, 9.755, 8.343], [0.66, 1.878, 9.424], [4.476, 9.098, 7.561], [5.134, 9.658, 11.882], [7.927, 3.803, 6.595], [2.65, 9.344, 11.701], [8.487, 1.21, 6.792], [9.889, 3.72, 10.343], [1.792, 0.936, 10.069], [0.017, 8.71, 8.967], [8.288, 4.601, 14.019], [3.513, 2.834, 6.001], [1.45, 10.263, 11.194], [9.358, 3.61, 13.35], [0.571, 7.324, 5.556], [4.574, 1.642, 6.374], [4.758, 7.742, 8.395], [4.922, 2.928, 11.785], [9.644, 2.014, 10.258], [6.311, 0.085, 9.657], [8.769, 10.084, 13.492], [0.358, 5.767, 5.995], [0.869, 3.476, 9.649], [0.492, 9.237, 10.387], [5.62, 6.753, 7.458], [9.351, 6.058, 8.521], [2.356, 5.532, 10.473], [9.036, 4.768, 9.477], [4.083, 9.208, 5.98], [4.863, 5.279, 9.637], [3.034, 5.24, 11.927], [9.804, 0.37, 7.214], [9.703, 7.366, 9.35], [4.896, 7.964, 5.256], [0.142, 5.61, 7.616], [4.504, 1.344, 7.979], [9.834, 4.166, 11.873], [4.436, 6.056, 12.023], [0.369, 1.413, 7.919], [4.37, 0.25, 5.556], [5.692, 5.544, 11.052], [9.456, 5.36, 5.26], [2.317, 5.7, 13.292], [3.315, 7.041, 8.561], [3.831, 9.488, 12.82], [8.102, 8.703, 12.98], [8.207, 6.273, 7.407], [3.06, 4.377, 6.315], [7.349, 2.369, 7.004], [3.937, 6.467, 14.668], [10.417, 4.888, 22.437], [6.921, 7.695, 22.492], [8.597, 1.388, 17.857], [1.671, 8.846, 22.061], [10.419, 10.138, 22.438], [8.668, 3.595, 22.066], [6.082, 8.63, 17.916], [1.669, 7.376, 20.671], [1.668, 4.852, 20.479], [3.418, 4.888, 22.432], [0.454, 8.68, 17.665], [8.638, 2.166, 13.125], [3.419, 1.012, 20.962], [2.371, 6.529, 16.078], [8.671, 8.845, 22.065], [6.916, 2.445, 22.493], [6.918, 1.009, 20.968], [1.669, 3.596, 22.06], [8.667, 2.124, 20.679], [5.71, 5.426, 14.401], [3.42, 6.262, 20.962], [8.804, 5.16, 18.321], [5.178, 10.101, 20.48], [6.794, 0.86, 18.746], [3.42, 7.698, 22.488], [5.174, 4.852, 20.481], [5.17, 3.596, 22.063], [4.84, 0.078, 16.434], [3.367, 0.899, 18.842], [5.293, 6.628, 18.03], [8.67, 7.375, 20.676], [6.94, 6.425, 11.363], [1.543, 0.706, 16.541], [8.668, 4.849, 20.482], [4.578, 1.488, 14.884], [1.82, 7.17, 17.905], [1.603, 10.312, 18.231], [5.172, 7.376, 20.674], [10.417, 1.01, 20.965], [6.198, 0.061, 14.366], [7.859, 10.152, 16.384], [9.408, 1.704, 15.996], [5.533, 4.936, 17.069], [8.668, 10.1, 20.483], [7.914, 1.034, 14.75], [6.918, 4.886, 22.44], [8.219, 3.328, 17.871], [3.478, 0.235, 13.757], [0.685, 3.784, 17.21], [1.668, 10.101, 20.478], [1.021, 2.468, 15.868], [10.422, 7.697, 22.488], [5.042, 10.314, 18.412], [5.173, 8.846, 22.063], [1.667, 2.125, 20.671], [6.857, 4.441, 15.727], [8.361, 5.747, 16.44], [7.132, 6.23, 18.856], [6.55, 2.446, 15.5], [6.92, 6.259, 20.966], [5.17, 2.126, 20.673], [10.418, 6.261, 20.964], [6.92, 10.136, 22.441], [3.42, 10.138, 22.431], [10.505, 6.201, 18.751], [3.417, 2.448, 22.486], [3.036, 8.813, 18.155], [6.158, 9.099, 15.759], [4.998, 7.392, 16.112], [10.42, 2.447, 22.49], [10.302, 0.905, 18.787], [1.985, 2.161, 13.011], [9.373, 7.975, 15.973], [9.25, 0.749, 11.928], [8.641, 8.705, 18.55], [10.719, 3.454, 14.203], [9.079, 7.43, 12.918], [2.43, 3.681, 18.596], [7.025, 8.1, 14.081], [3.45, 6.24, 18.791], [0.483, 6.743, 13.127], [0.288, 5.548, 15.675], [7.39, 6.177, 13.241], [3.428, 3.652, 11.922]]}, "run_times": ["melt and quench of 2 cells with the learned potential PET-MAD, 64 runs (157 atoms): 2,581 to 6,597 s each on 4 vCPUs (AMD EPYC, Intel Xeon).", "r²SCAN relaxation, 125 runs (157 atoms): 120 to 1,118 s each on 16 vCPUs (AMD EPYC, Intel Xeon).", "HSE06 single point, 4 runs (157 atoms): 373 to 488 s each on 16 vCPUs (AMD EPYC)."]}